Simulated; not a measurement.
{"formula": "Y4CuSe2S", "space_group": "P2/m", "property": "plasma frequency and Fermi velocity", "method": {"name": "r²SCAN", "program": "The DFT code and BoltzTraP2 26.3.1", "known_error": "In our tests on 28 metals, its plasma frequencies missed the measured ones by 13% in the median and were mostly too high, most of all in the magnets Fe and FeSn, at 1.7 and 2.6 times the measured."}, "notes": ["BoltzTraP2 interpolated the bands from 793 irreducible k-points. The sums over the Fermi surface are at 300 K, without spin–orbit coupling. The plasma frequency is Drude's, unscreened. All electrons are taken to have one mean free path λ, which isn't calculated. Correlations that make electrons heavier are left out."], "values": {"plasma_frequency_eV": 2.82, "rms_fermi_velocity_1e5_m_per_s": 3.31, "resistivity_times_mean_free_path_1e-16_ohm_m2": 23.3, "lowest_plasma_frequency_eV": 2.5, "highest_plasma_frequency_eV": 3.04, "resistivity_times_mean_free_path_along_best_axis_1e-16_ohm_m2": 19.8, "resistivity_times_mean_free_path_along_worst_axis_1e-16_ohm_m2": 30.0}, "structure": {"cell": {"a": 7.038, "b": 3.939, "c": 7.064, "beta": 108.67}, "sites": [["Y", "2m", 0.2526, 0, 0.7655], ["Y", "2n", 0.2401, 0.5, 0.2332], ["Cu", "1a", 0, 0, 0], ["Se", "1f", 0, 0.5, 0.5], ["Se", "1g", 0.5, 0, 0.5], ["S", "1e", 0.5, 0.5, 0]], "relaxed_in": "r²SCAN", "starting_structure": "a calculated one from the Alexandria database"}, "ground_state": {"method": "r²SCAN", "program": "dft", "energy_above_hull_meV_per_atom": 31, "magnetic_order": "none"}, "notes_on_the_results": {"notes": ["The plasma frequency is 3.04 eV at 11° from the normal to the ab plane, 2.88 along b and 2.50 at 11° from a, with a root mean square of 2.82. On their own k-mesh, these sums have 0.64 states per eV and atom at the Fermi level.", "The resistivity times λ is 19.8 × 10⁻¹⁶ Ω m² at 6° from the normal to the ab plane, 22.3 along b and 30.0 at 6° from a, with a harmonic mean of 23.3."]}, "run_times": {"this_property": ["r²SCAN single point with band energies, 5 runs (8 atoms, 240 k-points): from 10 s (bands at 113 k-points) to 20 s (bands at 793 k-points) on 16 vCPUs (AMD EPYC), summing to 75 s.", "BoltzTraP2, band interpolation and Boltzmann transport, 3 runs (8 atoms): from 3 s (4 bands, 113 irreducible k-points) to 5 s (4 bands, 793 irreducible k-points) on 4 vCPUs (AMD EPYC), summing to 11 s.", "Together these used 21 vCPU-minutes."]}}